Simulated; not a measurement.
{"material": "Sn(100) on LaOCl(001) (matlockite structure)", "family": "metal films on oxides and halides", "design": {"metal": "Sn(100)", "substrate": "LaOCl(001)"}, "interface": "Sn(100) on LaOCl(001) (matlockite structure)", "metal_structure": "β-tin", "model": "A clean film on a clean face, at 0 K. It is strained to a common cell with at least six of its atoms to a layer, and never to a smaller one or a multiple of that, even where the two lattices match, so it usually meets the face at many different sites. The work of adhesion is the work to part them, or twice the metal's surface energy if that is less. The contact angle follows from it by the Young–Dupré equation.", "method": "r²SCAN+rVV10 with PAW, in the DFT code. The learned potential PET-MAD searched for the face's reconstruction and the film's placing, and DFT relaxed the lowest that it found, with the ceramic's lower half held and the film's outer layers rigid. There is no dipole correction. Each material's crystal, the ceramic's surface energy and the metal's were calculated once beforehand, and aren't among this design's timed runs. The crystals are from the DFT code, and a surface energy whose method isn't given above is from the DFT code.", "check_against_measurements": {"summary": "The work of adhesion was compared with published wetting, mostly read at second hand (Harding 1970, Ogino 1973, Li 1992, Gladkikh 2015, and others). Nearly all is of liquid drops, whose works were divided by 0.78, the median ratio of the liquids' measured tensions to the calculated surface energies. On 46 pairs, changes were 0.73 J/m² off, against 0.84 for predicting none, but changes of substrate alone were no better than predicting none, and Fe, Co and Ni on silica came out about 1 J/m² too low. So the least change is supported only for a change of metal. A single contact angle, fitted to all pairs, does better, at 0.60. Pairs that reacted in the laboratory were left out, though some are allowed here, such as Ti on MgO. The angle was not scored, and the height and the barrier are unchecked. Three pairs that were found later, on Y₂O₃ and BaTiO₃, were missed by 0.4 to 0.6 J/m², and leave those figures nearly as they are. Only 16 of the listed crystals were compared, so the rest are unchecked, as are films of Sb, Bi and compounds.", "properties": {"work of adhesion": {"bar": "missed, with an error in a change of 0.73 J/m² where at most 0.45 was allowed, and 73% of signs right where 80% were needed", "least_change_taken_as_resolved": "0.8 J/m²"}}, "failed": {"a work of adhesion's change between two substrates": "an error in a change of 0.68 J/m², against a bar of 0.45 and 0.60 for predicting no change"}}, "work_of_adhesion_J_per_m2": 0.3, "work_to_part_J_per_m2": 0.3, "work_to_part_before_sides_relax_J_per_m2": 0.32, "work_to_part_by_PET_MAD_J_per_m2": 0.09, "given_back_as_sides_relax_J_per_m2": {"film": 0.01, "ceramic": 0.01}, "contact_angle_degrees": 120, "metal_surface_energy_J_per_m2": 0.59, "ceramic_surface_energy_mean_of_both_faces_J_per_m2": 0.38, "first_layer_above_highest_ceramic_atom_angstrom": 3.18, "first_layer_to_nearest_ceramic_atom": {"Sn–Cl": {"least_angstrom": 3.25, "mean_angstrom": 3.71, "film_atoms": 14, "film_atoms_near_the_least": 7, "near_means_within_angstrom": 0.35}, "Sn–La": {"least_angstrom": 4.15, "mean_angstrom": 4.84, "film_atoms": 14, "film_atoms_near_the_least": 3, "near_means_within_angstrom": 0.35}, "Sn–O": {"least_angstrom": 5.71, "mean_angstrom": 6.04, "film_atoms": 14, "film_atoms_near_the_least": 7, "near_means_within_angstrom": 0.35}}, "in_the_top_angstrom_of_a_cell_of_the_bare_face": "1 Cl", "area_angstrom2": 134.6, "film_principal_strains": [0.0506, -0.0114], "angle_as_laid_between_film_shortest_in_plane_bond_and_face_shortest_repeat_degrees": 29.1, "k_mesh": [4, 1, 1], "electron_barrier_with_HSE06_edges_eV": 1.83, "ceramic_HSE06_gap_on_its_mesh_eV": 5.65, "barrier_range_over_the_middle_atoms_eV": 0.06, "barrier_definition": "The bulk's HSE06 conduction edge, lined up on the electrostatic potential at the slab's middle atoms, less the slab's r²SCAN+rVV10 Fermi level. The range is the span of those atoms' line-ups. That span is between single sites of a thin, relaxed slab, and isn't the mean's error. In 173 test designs the innermost atoms alone moved the mean by at most about 0.25 eV.", "crystals": ["LaOCl is indexed in P4/nmm, with a = 4.102 Å, c = 6.897 Å, as DFT relaxed it. It started from the Crystallography Open Database's entry 2101549, which PET-MAD relaxed first."], "structure_relaxed_by_PET_MAD": {"cell_angstrom": [[4.102, 4.102, 0.0], [-16.406, 16.406, 0.0], [0.0, 0.0, 35.066]], "elements": ["Cl", "Cl", "Cl", "Cl", "Cl", "Cl", "Cl", "Cl", "La", "La", "La", "La", "La", "La", "La", "La", "O", "O", "O", "O", "O", "O", "O", "O", "O", "O", "O", "O", "O", "O", "O", "O", "La", "La", "La", "La", "La", "La", "La", "La", "Cl", "Cl", "Cl", "Cl", "Cl", "Cl", "Cl", "Cl", "Cl", "Cl", "Cl", "Cl", "Cl", "Cl", "Cl", "Cl", "La", "La", "La", "La", "La", "La", "La", "La", "O", "O", "O", "O", "O", "O", "O", "O", "O", "O", "O", "O", "O", "O", "O", "O", "La", "La", "La", "La", "La", "La", "La", "La", "Cl", "Cl", "Cl", "Cl", "Cl", "Cl", "Cl", "Cl", "Sn", "Sn", "Sn", "Sn", "Sn", "Sn", "Sn", "Sn", "Sn", "Sn", "Sn", "Sn", "Sn", "Sn", "Sn", "Sn", "Sn", "Sn", "Sn", "Sn", "Sn", "Sn", "Sn", "Sn", "Sn", "Sn", "Sn", "Sn", "Sn", "Sn", "Sn", "Sn", "Sn", "Sn", "Sn", "Sn", "Sn", "Sn", "Sn", "Sn", "Sn", "Sn", "Sn", "Sn", "Sn", "Sn", "Sn", "Sn", "Sn", "Sn", "Sn", "Sn", "Sn", "Sn", "Sn", "Sn"], "positions_angstrom": [[-10.255, 12.303, 5.5], [-10.255, 16.405, 5.5], [-6.153, 8.202, 5.5], [-6.153, 12.303, 5.5], [-2.052, 4.1, 5.5], [-2.052, 8.202, 5.5], [-14.356, 16.405, 5.5], [2.05, 4.1, 5.5], [-12.306, 14.354, 6.896], [-12.306, 18.456, 6.896], [-8.204, 10.253, 6.896], [-8.204, 14.354, 6.896], [-4.103, 6.151, 6.896], [-4.103, 10.253, 6.896], [-0.002, 2.05, 6.896], [-0.002, 6.151, 6.896], [-8.205, 16.405, 8.108], [-12.306, 16.405, 8.108], [-4.103, 12.303, 8.108], [-8.205, 12.303, 8.108], [-0.002, 8.202, 8.108], [-4.103, 8.202, 8.108], [4.1, 4.1, 8.108], [-0.002, 4.1, 8.108], [-10.256, 14.354, 8.108], [-10.256, 18.456, 8.108], [-6.154, 10.253, 8.108], [-6.154, 14.354, 8.108], [-2.052, 6.151, 8.108], [-2.052, 10.253, 8.108], [2.049, 2.05, 8.108], [2.049, 6.151, 8.108], [-10.255, 12.303, 9.319], [-10.255, 16.405, 9.319], [-6.154, 8.202, 9.319], [-6.154, 12.303, 9.319], [-2.052, 4.1, 9.319], [-2.052, 8.202, 9.319], [-14.357, 16.405, 9.319], [2.049, 4.1, 9.319], [-12.305, 14.355, 10.651], [-12.305, 18.457, 10.651], [-8.203, 10.254, 10.651], [-8.203, 14.355, 10.651], [-4.102, 6.152, 10.651], [-4.102, 10.254, 10.651], [-0.0, 2.051, 10.651], [-0.0, 6.152, 10.651], [-10.249, 12.301, 12.507], [-10.25, 16.403, 12.503], [-6.15, 8.202, 12.509], [-6.15, 12.303, 12.511], [-2.058, 4.11, 12.502], [-2.056, 8.209, 12.508], [-14.357, 16.408, 12.498], [2.047, 4.106, 12.498], [-12.301, 14.353, 13.84], [-12.306, 18.458, 13.833], [-8.2, 10.252, 13.846], [-8.199, 14.352, 13.848], [-4.106, 6.158, 13.849], [-4.098, 10.251, 13.849], [-0.003, 2.053, 13.83], [-0.006, 6.159, 13.831], [-8.195, 16.403, 15.069], [-12.302, 16.408, 15.055], [-4.093, 12.303, 15.075], [-8.196, 12.3, 15.077], [-0.002, 8.206, 15.07], [-4.098, 8.205, 15.083], [4.099, 4.108, 15.058], [-0.001, 4.11, 15.055], [-10.246, 14.351, 15.068], [-10.252, 18.457, 15.054], [-6.146, 10.249, 15.073], [-6.143, 14.352, 15.076], [-2.05, 6.158, 15.069], [-2.048, 10.254, 15.081], [2.048, 2.056, 15.056], [2.046, 6.156, 15.053], [-10.248, 12.302, 16.288], [-10.254, 16.41, 16.26], [-6.151, 8.205, 16.291], [-6.144, 12.3, 16.273], [-2.052, 4.105, 16.261], [-2.049, 8.205, 16.285], [-14.359, 16.413, 16.265], [2.047, 4.108, 16.257], [-12.312, 14.363, 17.639], [-12.302, 18.455, 17.646], [-8.178, 10.23, 17.706], [-8.196, 14.351, 17.679], [-4.093, 6.144, 17.709], [-4.102, 10.254, 17.715], [-0.03, 2.08, 17.655], [-0.0, 6.153, 17.703], [-5.61, 11.784, 20.937], [-7.728, 13.902, 21.042], [-10.052, 16.221, 21.124], [-12.392, 18.564, 21.12], [-14.554, 20.729, 21.072], [-17.154, 23.331, 20.946], [-19.259, 25.432, 21.017], [-7.262, 9.337, 21.045], [-10.221, 12.292, 20.572], [-12.287, 14.356, 20.934], [-14.391, 16.46, 20.472], [-16.726, 18.8, 21.093], [-18.838, 20.914, 20.981], [-21.583, 23.654, 20.982], [-5.958, 8.028, 23.747], [-8.249, 10.32, 23.769], [-10.522, 12.597, 23.542], [-12.867, 14.939, 23.804], [-15.064, 17.141, 23.448], [-17.652, 19.722, 23.771], [-19.911, 21.987, 23.654], [-4.364, 10.536, 23.573], [-6.667, 12.842, 23.719], [-8.961, 15.136, 23.753], [-11.337, 17.511, 23.767], [-13.631, 19.81, 23.771], [-16.084, 22.257, 23.652], [-18.352, 24.531, 23.725], [-4.942, 11.118, 26.632], [-7.286, 13.462, 26.632], [-9.629, 15.805, 26.632], [-11.973, 18.149, 26.632], [-14.317, 20.493, 26.632], [-16.661, 22.836, 26.632], [-19.004, 25.18, 26.632], [-7.579, 9.653, 26.632], [-9.922, 11.997, 26.632], [-12.266, 14.34, 26.632], [-14.61, 16.684, 26.632], [-16.954, 19.028, 26.632], [-19.297, 21.372, 26.632], [-21.641, 23.715, 26.632], [-5.821, 7.895, 29.566], [-8.165, 10.239, 29.566], [-10.508, 12.583, 29.566], [-12.852, 14.926, 29.566], [-15.196, 17.27, 29.566], [-17.54, 19.614, 29.566], [-19.883, 21.958, 29.566], [-4.356, 10.532, 29.566], [-6.7, 12.876, 29.566], [-9.044, 15.219, 29.566], [-11.387, 17.563, 29.566], [-13.731, 19.907, 29.566], [-16.075, 22.251, 29.566], [-18.418, 24.594, 29.566]]}, "structure_relaxed_by_DFT": {"cell_angstrom": [[4.102, 4.102, 0.0], [-16.406, 16.406, 0.0], [0.0, 0.0, 35.066]], "elements": ["Cl", "Cl", "Cl", "Cl", "Cl", "Cl", "Cl", "Cl", "La", "La", "La", "La", "La", "La", "La", "La", "O", "O", "O", "O", "O", "O", "O", "O", "O", "O", "O", "O", "O", "O", "O", "O", "La", "La", "La", "La", "La", "La", "La", "La", "Cl", "Cl", "Cl", "Cl", "Cl", "Cl", "Cl", "Cl", "Cl", "Cl", "Cl", "Cl", "Cl", "Cl", "Cl", "Cl", "La", "La", "La", "La", "La", "La", "La", "La", "O", "O", "O", "O", "O", "O", "O", "O", "O", "O", "O", "O", "O", "O", "O", "O", "La", "La", "La", "La", "La", "La", "La", "La", "Cl", "Cl", "Cl", "Cl", "Cl", "Cl", "Cl", "Cl", "Sn", "Sn", "Sn", "Sn", "Sn", "Sn", "Sn", "Sn", "Sn", "Sn", "Sn", "Sn", "Sn", "Sn", "Sn", "Sn", "Sn", "Sn", "Sn", "Sn", "Sn", "Sn", "Sn", "Sn", "Sn", "Sn", "Sn", "Sn", "Sn", "Sn", "Sn", "Sn", "Sn", "Sn", "Sn", "Sn", "Sn", "Sn", "Sn", "Sn", "Sn", "Sn", "Sn", "Sn", "Sn", "Sn", "Sn", "Sn", "Sn", "Sn", "Sn", "Sn", "Sn", "Sn", "Sn", "Sn"], "positions_angstrom": [[-10.255, 12.303, 5.5], [-10.255, 16.405, 5.5], [-6.153, 8.202, 5.5], [-6.153, 12.303, 5.5], [-2.052, 4.1, 5.5], [-2.052, 8.202, 5.5], [-14.356, 16.405, 5.5], [2.05, 4.1, 5.5], [-12.306, 14.354, 6.896], [-12.306, 18.456, 6.896], [-8.204, 10.253, 6.896], [-8.204, 14.354, 6.896], [-4.103, 6.151, 6.896], [-4.103, 10.253, 6.896], [-0.002, 2.05, 6.896], [-0.002, 6.151, 6.896], [-8.205, 16.405, 8.108], [-12.306, 16.405, 8.108], [-4.103, 12.303, 8.108], [-8.205, 12.303, 8.108], [-0.002, 8.202, 8.108], [-4.103, 8.202, 8.108], [4.1, 4.1, 8.108], [-0.002, 4.1, 8.108], [-10.256, 14.354, 8.108], [-10.256, 18.456, 8.108], [-6.154, 10.253, 8.108], [-6.154, 14.354, 8.108], [-2.052, 6.151, 8.108], [-2.052, 10.253, 8.108], [2.049, 2.05, 8.108], [2.049, 6.151, 8.108], [-10.255, 12.303, 9.319], [-10.255, 16.405, 9.319], [-6.154, 8.202, 9.319], [-6.154, 12.303, 9.319], [-2.052, 4.1, 9.319], [-2.052, 8.202, 9.319], [-14.357, 16.405, 9.319], [2.049, 4.1, 9.319], [-12.305, 14.355, 10.651], [-12.305, 18.457, 10.651], [-8.203, 10.254, 10.651], [-8.203, 14.355, 10.651], [-4.102, 6.152, 10.651], [-4.102, 10.254, 10.651], [0.0, 2.051, 10.651], [0.0, 6.152, 10.651], [-10.244, 12.296, 12.461], [-10.25, 16.403, 12.458], [-6.15, 8.201, 12.471], [-6.147, 12.3, 12.469], [-2.052, 4.103, 12.467], [-2.053, 8.206, 12.469], [-14.362, 16.414, 12.46], [2.049, 4.104, 12.465], [-12.303, 14.355, 13.783], [-12.311, 18.464, 13.796], [-8.198, 10.251, 13.804], [-8.196, 14.349, 13.796], [-4.1, 6.151, 13.804], [-4.097, 10.251, 13.806], [-0.0, 2.052, 13.809], [0.002, 6.151, 13.798], [-8.196, 16.402, 14.992], [-12.306, 16.406, 14.985], [-4.096, 12.3, 15.018], [-8.195, 12.297, 15.016], [-0.001, 8.203, 15.012], [-4.099, 8.202, 15.022], [4.098, 4.105, 15.018], [-0.0, 4.108, 15.012], [-10.248, 14.349, 14.992], [-10.252, 18.459, 14.985], [-6.146, 10.25, 15.018], [-6.143, 14.349, 15.016], [-2.05, 6.155, 15.012], [-2.048, 10.253, 15.022], [2.049, 2.056, 15.018], [2.045, 6.154, 15.012], [-10.252, 12.305, 16.225], [-10.254, 16.408, 16.185], [-6.149, 8.201, 16.232], [-6.147, 12.301, 16.226], [-2.048, 4.1, 16.224], [-2.045, 8.199, 16.226], [-14.354, 16.406, 16.224], [2.049, 4.104, 16.239], [-12.309, 14.36, 17.519], [-12.262, 18.417, 17.542], [-8.185, 10.238, 17.61], [-8.215, 14.37, 17.56], [-4.08, 6.132, 17.606], [-4.104, 10.258, 17.617], [-0.03, 2.083, 17.568], [-0.004, 6.158, 17.606], [-5.564, 11.732, 20.814], [-7.699, 13.867, 20.872], [-9.934, 16.104, 21.046], [-12.326, 18.494, 20.917], [-14.411, 20.578, 20.563], [-17.143, 23.312, 20.898], [-19.261, 25.429, 20.868], [-7.296, 9.364, 20.89], [-10.16, 12.226, 20.442], [-12.261, 14.329, 20.766], [-14.422, 16.488, 20.376], [-16.715, 18.78, 21.071], [-18.859, 20.926, 20.834], [-21.618, 23.685, 20.814], [-6.004, 8.071, 23.583], [-8.255, 10.322, 23.584], [-10.564, 12.631, 23.361], [-12.832, 14.9, 23.612], [-15.059, 17.125, 23.305], [-17.743, 19.811, 23.685], [-19.931, 21.998, 23.473], [-4.324, 10.493, 23.419], [-6.657, 12.826, 23.563], [-8.886, 15.055, 23.661], [-11.352, 17.521, 23.602], [-13.698, 19.865, 23.435], [-16.069, 22.238, 23.508], [-18.352, 24.521, 23.591], [-4.951, 11.12, 26.454], [-7.294, 13.463, 26.454], [-9.638, 15.807, 26.454], [-11.982, 18.151, 26.454], [-14.326, 20.494, 26.454], [-16.669, 22.838, 26.454], [-19.013, 25.182, 26.454], [-7.587, 9.655, 26.454], [-9.931, 11.998, 26.454], [-12.275, 14.342, 26.454], [-14.618, 16.686, 26.454], [-16.962, 19.03, 26.454], [-19.306, 21.373, 26.454], [-21.65, 23.717, 26.454], [-5.83, 7.897, 29.388], [-8.173, 10.241, 29.388], [-10.517, 12.584, 29.388], [-12.861, 14.928, 29.388], [-15.204, 17.272, 29.388], [-17.548, 19.616, 29.388], [-19.892, 21.959, 29.388], [-4.365, 10.534, 29.388], [-6.708, 12.878, 29.388], [-9.052, 15.221, 29.388], [-11.396, 17.565, 29.388], [-13.74, 19.909, 29.388], [-16.083, 22.252, 29.388], [-18.427, 24.596, 29.388]]}, "run_times": ["search of a film's placings with PET-MAD (152 atoms): 133 s on 16 vCPUs (AMD EPYC).", "r²SCAN+rVV10 relaxation of a slab, 5 runs (56 to 152 atoms): 34 to 495 s each on 16 vCPUs (AMD EPYC, Intel Xeon).", "r²SCAN+rVV10 relaxation of a joined cell (152 atoms): 771 s on 16 vCPUs (Intel Xeon).", "r²SCAN+rVV10 relaxation of a bare slab, 2 runs (96 atoms): 95 to 193 s each on 16 vCPUs (AMD EPYC, Intel Xeon).", "r²SCAN+rVV10 relaxation of a bare film in the DFT code, 2 runs (56 atoms): 134 to 191 s each on 16 vCPUs (AMD EPYC, Intel Xeon).", "r²SCAN+rVV10 single point of a crystal (6 atoms): 5 s on 16 vCPUs (AMD EPYC).", "HSE06 single point of a crystal (6 atoms): 10 s on 16 vCPUs (Intel Xeon).", "r²SCAN+rVV10 single point of a joined cell (152 atoms): 131 s on 16 vCPUs (Intel Xeon)."]}